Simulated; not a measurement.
{"material": "amorphous Si₇₉P₂₁ oxide", "family": "silicate glasses and oxynitrides", "design": {"base": "Si", "second": "P", "second_percent": 21, "third": null, "third_percent": 0, "fourth": null, "fourth_percent": 0, "nitrogen": 0}, "nominal_atomic_percent": {"O": 67.79, "P": 6.76, "Si": 25.44}, "method": "One cell of this glass, which learned potentials quenched from the melt and DFT then relaxed. One cell's values scatter about the glass's. Springs kept the hot anions from pairing. So fast a quench leaves more disorder than a real glass has, and the composition may really crystallise or unmix. VASP then calculated the cells in r²SCAN+rVV10 at one k-point, without spin. A cell counts as relaxed if no force is over 0.15 eV/Å. A learned potential proposes how the ions follow a strain or a field, and directions in which it slides are pinned. That can leave one cell's modulus a fifth too high. The moduli are Voigt's averages, an upper bound. Neighbours are counted within 1.32 times the cation's usual distance to its three nearest anions, and their means are over the cations. The mean bond length averages each kind of bond's median. The formation energy is from the elements' crystals and molecules, whose runs had their own cutoff and k-meshes, with no correction. The electrons' responses are plain r²SCAN's. The spectrum is of independent electrons on a finer mesh, with the empty bands raised by HSE06's shift. Tauc's line is fitted where α is 30,000 to 200,000 per cm, and no gap is given where it ends well below the cells' lowest transitions. The index is at 633 nm, from ε∞ in a finite field, with that spectrum's dispersion.", "check_against_measurements": {"summary": "Against measurements on dense films and bulk glasses of oxides and oxynitrides, this method's mean error, and its root-mean-square error in a change, were: density 1% low and 5% (45 cases); Young's modulus 18% low and 21% (29 cases); index 1% high and 3% (34 cases); dielectric constant κ 3% low and 37% (76 cases); Tauc gap 13% low and 23% (31 cases, and 1 with no value). Over amorphous materials of all sorts, they were 1% high and 2% for 50 bond lengths, and 1% high and 13% for 53 coordination numbers. No formation energy or thermal conductivity was compared.", "properties": {"density": {"bar": "met", "least_change_taken_as_resolved": "12%"}, "Young's modulus": {"bar": "missed, with an error in a change of 21% (23% among films), against a bar of 11% and 64% for predicting no change", "least_change_taken_as_resolved": "26%"}, "refractive index": {"bar": "missed, with an error in a change of 4.1% among films, against a bar of 3.5% and 19% for predicting no change", "least_change_taken_as_resolved": "7%"}, "dielectric constant κ": {"bar": "missed, with an error in a change of 37% (45% among films), against a bar of 15% and 90% for predicting no change", "least_change_taken_as_resolved": "45%"}, "Tauc gap": {"bar": "missed, with an error in a change of 23%, against a bar of 9% and 39% for predicting no change", "least_change_taken_as_resolved": "26%"}, "mean bond length": {"bar": "missed, with an error in a change of 2.7% among films, against a bar of 2% and 22% for predicting no change", "least_change_taken_as_resolved": "4%"}, "mean coordination number": {"bar": "missed, with an error in a change of 13% (15% among films), against a bar of 10% and 69% for predicting no change", "least_change_taken_as_resolved": "17%"}}}, "atoms_in_the_cell": {"O": 70, "P": 8, "Si": 25}, "density_g_per_cm3": 2.352, "youngs_modulus_gpa": 64.884, "mean_coordination": 4.03, "mean_bond_length_angstrom": 1.598, "formation_energy_ev_per_atom": -2.786, "bulk_modulus_gpa": 35.562, "shear_modulus_gpa": 27.128, "failures": [], "structure_from_the_learned_potential": {"cubic_cell_side_angstrom": 11.392, "positions_angstrom": {"O": [[6.516, 10.421, 8.074], [8.433, 0.396, 9.442], [7.626, 8.522, 3.66], [0.952, 9.108, 4.875], [5.631, 3.363, 7.297], [11.191, 7.069, 0.812], [1.371, 0.384, 1.375], [0.112, 0.233, 4.551], [9.982, 2.035, 3.743], [8.949, 11.276, 4.507], [3.679, 2.641, 10.149], [5.186, 8.132, 4.353], [8.975, 9.582, 8.086], [0.411, 0.239, 9.564], [4.362, 5.035, 8.949], [8.669, 6.196, 7.229], [11.082, 10.154, 0.148], [7.737, 2.678, 8.271], [10.187, 8.633, 3.38], [11.065, 5.533, 5.896], [6.266, 5.912, 3.682], [11.155, 10.402, 6.852], [1.97, 2.907, 0.684], [4.201, 3.605, 4.116], [3.734, 6.177, 3.986], [10.835, 4.413, 3.522], [6.515, 10.368, 5.006], [10.415, 11.332, 2.376], [2.071, 9.833, 10.563], [3.266, 2.054, 6.192], [5.452, 0.97, 9.121], [6.802, 1.33, 6.396], [5.8, 2.454, 2.42], [7.774, 3.623, 5.897], [0.682, 6.813, 3.708], [11.338, 9.077, 9.104], [8.855, 7.452, 10.817], [3.142, 0.433, 8.247], [7.656, 3.391, 1.253], [10.24, 3.049, 1.493], [10.254, 2.004, 8.385], [9.174, 6.693, 4.708], [4.082, 6.519, 10.938], [8.784, 6.817, 2.019], [3.749, 4.985, 6.357], [1.113, 1.52, 7.316], [9.388, 5.109, 0.141], [10.523, 7.897, 6.803], [6.021, 5.951, 7.181], [7.08, 8.124, 6.287], [1.798, 4.61, 4.638], [0.996, 9.363, 2.351], [2.35, 4.9, 10.38], [4.729, 11.11, 6.628], [6.434, 7.541, 11.37], [4.787, 7.232, 2.043], [3.991, 0.221, 11.182], [5.135, 1.054, 4.382], [7.554, 9.499, 10.298], [0.855, 2.47, 2.897], [4.279, 9.055, 0.317], [9.036, 2.668, 10.572], [1.049, 2.783, 9.636], [2.184, 11.143, 6.006], [2.658, 6.945, 8.866], [7.136, 7.44, 8.957], [4.38, 9.859, 9.227], [5.346, 4.418, 0.824], [3.309, 1.637, 2.62], [5.949, 2.081, 11.389]], "P": [[7.047, 2.808, 6.859], [10.83, 3.024, 2.899], [6.104, 3.203, 1.099], [3.301, 5.947, 9.702], [5.106, 6.785, 3.518], [2.569, 1.001, 6.936], [7.51, 7.963, 10.36], [10.124, 0.398, 3.844]], "Si": [[4.57, 2.203, 3.456], [7.848, 10.393, 8.905], [0.285, 10.585, 1.569], [1.944, 1.801, 1.834], [0.381, 1.613, 8.749], [3.649, 10.1, 10.64], [2.273, 3.29, 10.54], [10.501, 9.21, 7.728], [4.855, 7.576, 0.475], [6.616, 8.791, 4.875], [5.812, 0.281, 5.597], [0.55, 10.138, 10.158], [9.043, 3.609, 0.459], [0.761, 10.525, 5.602], [8.854, 1.92, 9.16], [4.924, 11.058, 8.247], [0.428, 5.413, 4.472], [9.727, 6.637, 0.675], [4.738, 1.476, 10.453], [4.922, 4.823, 7.432], [8.917, 7.619, 3.404], [9.84, 6.572, 6.174], [3.392, 4.789, 4.807], [7.243, 6.941, 7.366], [0.382, 8.404, 3.516]]}}, "structure_relaxed_by_dft": {"cubic_cell_side_angstrom": 11.348, "positions_angstrom": {"O": [[6.495, 10.36, 8.055], [8.387, 0.408, 9.418], [7.584, 8.462, 3.631], [0.995, 8.988, 4.809], [5.588, 3.376, 7.32], [11.153, 7.196, 0.929], [1.365, 0.377, 1.372], [0.184, 0.168, 4.494], [9.957, 1.96, 3.81], [8.997, 11.128, 4.591], [3.636, 2.662, 10.059], [5.164, 8.098, 4.382], [8.972, 9.557, 8.061], [0.441, 0.238, 9.492], [4.332, 5.082, 8.948], [8.618, 6.121, 7.231], [11.003, 10.15, 0.124], [7.706, 2.698, 8.237], [10.143, 8.567, 3.379], [11.017, 5.451, 5.894], [6.233, 5.883, 3.71], [11.165, 10.307, 6.793], [1.9, 2.898, 0.637], [4.234, 3.61, 4.116], [3.706, 6.16, 3.999], [10.746, 4.349, 3.527], [6.527, 10.343, 4.971], [10.351, 11.264, 2.382], [2.065, 9.8, 10.563], [3.279, 2.013, 6.118], [5.437, 0.98, 9.069], [6.75, 1.355, 6.383], [5.839, 2.506, 2.389], [7.688, 3.652, 5.87], [0.66, 6.714, 3.666], [11.322, 9.021, 9.066], [8.819, 7.372, 10.794], [3.146, 0.425, 8.185], [7.55, 3.622, 1.098], [10.075, 2.951, 1.555], [10.205, 1.966, 8.298], [9.125, 6.626, 4.706], [4.021, 6.561, 10.92], [8.744, 6.731, 2.02], [3.68, 4.953, 6.364], [1.127, 1.491, 7.233], [9.573, 5.082, 0.163], [10.473, 7.818, 6.79], [5.952, 5.969, 7.142], [7.101, 8.104, 6.274], [1.783, 4.531, 4.598], [0.995, 9.32, 2.314], [2.314, 4.923, 10.347], [4.732, 11.044, 6.583], [6.406, 7.512, 11.338], [4.783, 7.215, 2.074], [3.971, 0.268, 11.137], [5.144, 1.049, 4.316], [7.565, 9.448, 10.274], [0.819, 2.444, 2.862], [4.295, 9.071, 0.368], [9.037, 2.676, 10.52], [1.027, 2.808, 9.523], [2.224, 11.048, 5.96], [2.615, 6.972, 8.847], [7.115, 7.399, 8.942], [4.359, 9.826, 9.212], [5.14, 4.423, 0.858], [3.32, 1.705, 2.556], [5.906, 2.162, 11.311]], "P": [[6.99, 2.829, 6.843], [10.742, 2.959, 2.922], [6.025, 3.283, 1.062], [3.258, 5.98, 9.687], [5.079, 6.758, 3.546], [2.576, 0.966, 6.864], [7.493, 7.916, 10.34], [10.117, 0.328, 3.87]], "Si": [[4.591, 2.226, 3.414], [7.834, 10.35, 8.876], [0.267, 10.54, 1.554], [1.928, 1.807, 1.802], [0.383, 1.604, 8.662], [3.641, 10.086, 10.631], [2.23, 3.308, 10.461], [10.485, 9.147, 7.688], [4.834, 7.574, 0.512], [6.608, 8.763, 4.866], [5.803, 0.29, 5.555], [0.553, 10.099, 10.115], [9.025, 3.632, 0.442], [0.816, 10.4, 5.542], [8.822, 1.924, 9.11], [4.906, 11.01, 8.209], [0.411, 5.338, 4.461], [9.741, 6.633, 0.709], [4.709, 1.515, 10.383], [4.868, 4.834, 7.427], [8.876, 7.549, 3.4], [9.791, 6.491, 6.17], [3.368, 4.757, 4.8], [7.211, 6.908, 7.346], [0.384, 8.306, 3.437]]}}, "run_times": ["melt and quench on the learned potential PET-MAD-S 1.6, 6 runs (96 to 103 atoms): 3,487 to 7,822 s each on 4 vCPUs (AMD EPYC, Intel Xeon).", "r²SCAN+rVV10 relaxation in VASP, 6 runs (96 to 103 atoms): 222 to 400 s each on 16 vCPUs (AMD EPYC, Intel Xeon).", "r²SCAN response to a field in VASP, 4 runs (96 to 103 atoms): 679 to 1,513 s each on 16 vCPUs (AMD EPYC, Intel Xeon).", "r²SCAN+rVV10 force constants in VASP, 4 runs (96 to 103 atoms): 405 to 556 s each on 16 vCPUs (AMD EPYC, Intel Xeon).", "r²SCAN+rVV10 elastic constants in VASP, 6 runs (96 to 103 atoms): 560 to 1,078 s each on 16 vCPUs (AMD EPYC, Intel Xeon).", "HSE06 levels in VASP, 4 runs (96 to 103 atoms): 90 to 153 s each on 16 vCPUs (AMD EPYC).", "r²SCAN optical spectrum in VASP, 4 runs (96 to 103 atoms): 426 to 744 s each on 16 vCPUs (AMD EPYC, Intel Xeon).", "r²SCAN response to a field in VASP (again, by damped steps, as the Born charges had missed their sum rule), 2 runs (99 to 103 atoms): 1,338 to 1,549 s each on 16 vCPUs (AMD EPYC, Intel Xeon)."]}